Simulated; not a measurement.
{"material": "Pm-3n Cr₃Si(110) on P6₃/mcm Ti₅Si₃(10-10)", "family": "joints between two conductors", "design": {"substrate": "Ti5Si3", "film": "Cr3Si", "fit": 1}, "method": "One abrupt interface between two stoichiometric slabs in vacuum, at 0 K, with the film strained to the substrate. Indices are on the axes of each space group's standard setting. Each crystal was relaxed beforehand in r²SCAN+rVV10 in VASP. The learned potential PET-MAD ranked its faces and endings, and with D3 chose the arrangement, and but for magnetic metals and some other magnets set the film's thinning and inner displacements and each slab's far face, which DFT holds as they are. r²SCAN+rVV10 in our DFT code (PAW, 480 eV, dipole correction) relaxed up to 6 Å on each side of the interface, and the same atoms of each slab alone, for up to three pairs of endings. The values are those of the pair with the highest work of separation less the cost of its two cuts, which is the potential's less what the bare slabs gain in DFT.", "check_against_measurements": {"summary": "The works were compared with published values for 30 pairs. The 6 pairs of solid elements, whose values rest on estimated surface energies, were 0.27 J/m² off (root mean square), but the 24 of a metal on a carbide, nitride or boride, mostly measured as liquid drops and then raised by 28% (the median by which the solid metals' calculated surface energies exceed their liquids' measured surface tensions), were 1.3 J/m² too high on average, and their differences hardly beat predicting none (1.15 against 1.26 J/m²). The work functions of 41 faces, nearly all of elements, were 0.31 eV off, and 0.11 eV too low on average. Works between other compounds, and the distance, are unchecked. About a fifth of the library was added after this comparison: most of its magnets, ordered alloys and semimetals, every crystal of over 24 atoms, and those with Pr, Nd or a noble gas.", "properties": {"work of separation": {"bar": "missed, with an error in a change of 1.18 J/m², against a bar of 0.45 and 1.44 for predicting no change", "least_change_taken_as_resolved": "1.45 J/m²"}, "contact potential": {"bar": "missed, with an error in a change of 0.41 eV, against a bar of 0.30 and 0.82 for predicting no change", "least_change_taken_as_resolved": "0.45 eV"}}}, "warnings": ["Nothing tests how far the two crystals would react in time, or whether this interface could be grown. Other faces, endings or oxygen contents can give very different values."], "substrate": {"formula": "Ti5Si3", "space_group": "P6_3/mcm", "lattice_lengths_A": [7.44, 7.44, 5.104], "face": "(10-10)", "cells_in_the_ending": 1, "outer_planes_before_relaxing": "Ti₂, Ti₂ at 0.5 Å, Si₂ at 0.9 Å, Si₂ at 2.3 Å", "on_the_relaxed_bare_face": "each element's outermost atom lies at a depth of 0.0 Å for Ti and 0.6 Å for Si", "bare_work_function_eV": 3.66}, "film": {"formula": "Cr3Si", "space_group": "Pm-3n", "lattice_lengths_A": [4.466, 4.466, 4.466], "face": "(110)", "cells_in_the_ending": 1, "outer_planes_before_relaxing": "Cr₂, Cr₂ at 0.8 Å, Cr₂ at 1.6 Å, Si₂ at 2.4 Å", "on_the_relaxed_bare_face": "each element's outermost atom lies at a depth of 0.0 Å for Cr and 2.3 Å for Si", "note": "The lattice lengths are the unstrained crystal's, and the bare levels the strained film's.", "bare_work_function_eV": 4.17}, "fit": "4 cells of Cr₃Si(110) on 3 of Ti₅Si₃(10-10), with [001] along [1-213], in 113.9 Å² and 224 atoms; the film is strained by +2.0% and −1.0% in the plane and −0.1% along its normal", "values": {"work_of_separation_J_per_m2": 5.24, "shortest_distance_across_A": 2.29, "contact_potential_eV": 0.51}, "standard_errors": {"work_of_separation_J_per_m2": 0.1, "contact_potential_eV": 0.16, "shortest_distance_across_A": 0.04}, "definitions": {"work_of_separation_J_per_m2": "The energy to part the interface into two relaxed slabs, with the film still strained.", "shortest_distance_across_A": "The shortest distance between an atom of the substrate and one of the film.", "contact_potential_eV": "The film's work function less the substrate's, on the bare faces that join.", "standard_errors": "Rough allowances for tied endings, a field in a slab, charge in r²SCAN's bands or a semimetal's gap on the k-mesh. They aren't statistical, and leave out the method's own error."}, "search": ["the learned potential PET-MAD, with D3's dispersion, relaxed 72 placings of 9 pairs of endings, and has a work of separation of 5.47 J/m² for this one", "Ti₅Si₃ ends, before relaxing and in one cell of its face, in Ti₂, Ti₂ at 0.5 Å, Si₂ at 0.9 Å, Si₂ at 2.3 Å", "Cr₃Si ends, before relaxing and in one cell of its face, in Cr₂, Cr₂ at 0.8 Å, Cr₂ at 1.6 Å, Si₂ at 2.4 Å"], "other_endings": ["in the same DFT with Ti₅Si₃ ending in Ti₂Si₂, Ti₂ at 1.6 Å, Ti₂ at 2.1 Å, Si₂ at 2.5 Å, which ranks 0.20 J/m² behind: contact potential +0.20 eV and work of separation 5.04 J/m², with a bare work function of 3.98 eV for Ti₅Si₃ and Cr–Si nearest across (its joined cell's furthest atom, of Si, moved 1.35 Å; less sure, for a rearranged joined cell and the start of a reaction or of mixing)", "in the same DFT with Ti₅Si₃ ending in Si₂, Ti₂ at 0.4 Å, Ti₂ at 0.9 Å, Ti₂Si₂ at 2.5 Å, which ranks 0.61 J/m² behind: contact potential −0.48 eV and work of separation 4.60 J/m², with a bare work function of 4.66 eV for Ti₅Si₃ and Cr–Si nearest across (its joined cell's furthest atom, of Si, moved 0.82 Å)", "another pair of endings ties with the first, in this ranking or in the potential's alone, so its values could have come first"], "bonding": "shortest distance across 2.29 Å (Cr–Ti, the film's atom first); contacts within 1.17 times their covalent radii and 0.7 Å of both atoms' shortest: Cr–Ti 36.9 per nm² at 2.29–3.24 Å, Cr–Si 7.0 per nm² at 2.38–2.63 Å", "structure": {"cell_A": [[5.104, 7.44, 0.0], [-10.207, 7.44, 0.0], [0.0, 0.0, 38.4]], "symbols": "Ti Ti Si Si Ti Ti Ti Ti Si Si Si Si Ti Ti Ti Ti Ti Ti Si Si Ti Ti Ti Ti Si Si Si Si Ti Ti Ti Ti Ti Ti Si Si Ti Ti Ti Ti Si Si Si Si Ti Ti Ti Ti Ti Ti Si Si Ti Ti Ti Ti Si Si Si Si Ti Ti Ti Ti Ti Ti Si Si Ti Ti Ti Ti Si Si Si Si Ti Ti Ti Ti Ti Ti Si Si Ti Ti Ti Ti Si Si Si Si Ti Ti Ti Ti Si Si Cr Cr Cr Cr Cr Cr Si Si Cr Cr Cr Cr Cr Cr Si Si Cr Cr Cr Cr Cr Cr Si Si Cr Cr Cr Cr Cr Cr Si Si Cr Cr Cr Cr Cr Cr Si Si Cr Cr Cr Cr Cr Cr Si Si Cr Cr Cr Cr Cr Cr Si Si Cr Cr Cr Cr Cr Cr Si Si Cr Cr Cr Cr Cr Cr Si Si Cr Cr Cr Cr Cr Cr Si Si Cr Cr Cr Cr Cr Cr Si Si Cr Cr Cr Cr Cr Cr Si Si Cr Cr Cr Cr Cr Cr Si Si Cr Cr Cr Cr Cr Cr Si Si Cr Cr Cr Cr Cr Cr Si Si Cr Cr Cr Cr Cr Cr", "substrate_atoms": 96, "positions_from_the_learned_potential_A": [[-1.28, 9.36, 7.2], [-3.82, 12.97, 7.2], [-1.27, 11.97, 7.1], [-3.84, 10.36, 7.1], [-6.38, 6.5, 8.68], [-3.83, 8.38, 8.68], [-5.1, 11.16, 9.25], [-2.55, 11.16, 9.24], [-3.83, 13.43, 9.63], [-1.28, 8.89, 9.63], [-6.38, 5.18, 11.01], [-3.83, 9.69, 11.01], [5.1, 7.44, 11.4], [-7.65, 7.44, 11.4], [-3.83, 12.09, 11.92], [-1.28, 10.23, 11.92], [-6.37, 5.57, 13.5], [-3.82, 9.3, 13.51], [-1.25, 8.24, 13.53], [-8.96, 6.64, 13.51], [-1.28, 10.2, 15.15], [-3.81, 12.06, 15.04], [-5.1, 7.43, 15.53], [-2.56, 7.48, 15.64], [-3.93, 9.7, 16.01], [-6.28, 5.17, 16.0], [-1.31, 8.94, 17.56], [-3.81, 13.36, 17.27], [-5.05, 11.14, 18.17], [-2.57, 11.18, 17.58], [-3.8, 8.3, 18.23], [-6.45, 6.55, 18.24], [-6.39, 9.36, 7.2], [1.28, 5.53, 7.2], [-6.37, 11.97, 7.1], [1.26, 2.92, 7.1], [3.83, 6.5, 8.68], [-8.93, 8.38, 8.68], [-0.0, 3.72, 9.25], [2.55, 3.72, 9.24], [1.28, 5.99, 9.63], [-6.38, 8.89, 9.63], [-6.38, 12.62, 11.01], [1.28, 2.25, 11.01], [-0.0, 7.44, 11.4], [2.55, 7.44, 11.4], [1.28, 4.65, 11.92], [-6.38, 10.23, 11.92], [-6.39, 13.0, 13.58], [-8.93, 9.3, 13.5], [-6.39, 8.26, 13.48], [1.27, 6.65, 13.54], [-6.38, 10.28, 15.04], [1.28, 4.65, 15.11], [-0.0, 0.03, 15.69], [-7.63, 7.41, 15.59], [1.38, 2.27, 15.98], [-6.36, 12.59, 16.18], [-6.29, 8.94, 17.26], [1.32, 5.84, 17.45], [-0.01, 3.68, 17.58], [-7.71, 11.04, 18.18], [-8.76, 8.32, 18.15], [4.18, 6.68, 18.43], [-1.28, 1.92, 7.2], [-3.82, 5.53, 7.2], [-1.27, 4.53, 7.1], [-3.84, 2.92, 7.1], [-1.27, 6.5, 8.68], [1.27, 8.38, 8.68], [-0.0, 11.16, 9.25], [-2.55, 3.72, 9.24], [-3.83, 5.99, 9.63], [-1.28, 1.45, 9.63], [-1.28, 5.18, 11.01], [1.28, 9.69, 11.01], [-5.1, 7.44, 11.4], [-2.55, 7.44, 11.4], [-3.83, 4.65, 11.92], [-1.28, 2.79, 11.92], [-1.28, 5.58, 13.5], [1.27, 9.32, 13.58], [3.82, 8.23, 13.54], [-3.8, 6.62, 13.49], [-1.28, 2.76, 15.12], [-3.83, 4.59, 15.05], [-0.01, 7.43, 15.72], [2.55, 7.42, 15.7], [1.28, 9.72, 16.17], [-1.36, 5.14, 15.96], [-1.35, 1.53, 17.48], [-3.93, 5.92, 17.26], [-0.08, 11.18, 18.14], [-2.52, 3.81, 18.2], [1.03, 8.13, 18.35], [-1.45, 6.46, 18.12], [-4.6, 11.19, 31.3], [-0.74, 11.16, 31.3], [1.19, 9.74, 30.62], [-1.43, 8.88, 30.62], [-2.67, 11.17, 29.78], [-6.5, 5.6, 29.8], [-0.07, 10.68, 29.04], [-0.17, 7.95, 29.04], [-2.03, 9.31, 28.24], [-3.31, 13.03, 28.24], [-1.4, 11.64, 27.46], [-3.94, 10.71, 27.47], [-0.12, 9.31, 26.66], [-3.95, 3.73, 26.67], [-2.67, 12.57, 25.89], [-2.67, 9.77, 25.89], [-4.59, 11.17, 25.11], [-0.76, 11.17, 25.1], [1.14, 9.78, 24.32], [-1.4, 8.85, 24.31], [-2.67, 11.17, 23.49], [-6.49, 5.59, 23.52], [-0.13, 10.73, 22.69], [-0.13, 7.94, 22.74], [-2.06, 9.36, 21.96], [-3.26, 12.98, 21.98], [-1.4, 11.73, 20.83], [-3.99, 10.66, 21.01], [-0.09, 9.34, 20.43], [-3.88, 3.71, 20.52], [-3.26, 12.8, 19.53], [-2.36, 9.9, 19.66], [0.51, 7.47, 31.3], [4.36, 7.44, 31.3], [-3.91, 13.46, 30.62], [-6.54, 12.6, 30.62], [2.43, 7.45, 29.78], [-1.39, 1.88, 29.8], [-5.18, 14.4, 29.04], [-5.27, 11.67, 29.04], [3.07, 5.59, 28.24], [1.79, 9.31, 28.24], [3.7, 7.92, 27.46], [1.16, 6.99, 27.47], [-5.22, 13.03, 26.66], [-9.05, 7.45, 26.67], [2.43, 8.85, 25.89], [2.43, 6.05, 25.89], [0.52, 7.45, 25.11], [4.35, 7.45, 25.1], [-3.95, 13.49, 24.32], [-6.49, 12.56, 24.34], [2.43, 7.46, 23.55], [-1.4, 1.87, 23.55], [-5.22, 14.4, 22.78], [-5.23, 11.62, 22.75], [3.02, 5.6, 22.04], [1.81, 9.3, 22.01], [3.7, 7.88, 21.16], [1.17, 7.0, 21.12], [-5.29, 12.97, 20.58], [-9.11, 7.42, 20.54], [2.62, 9.02, 19.72], [2.34, 5.86, 19.71], [-7.15, 7.47, 31.3], [-3.29, 7.44, 31.3], [-1.36, 6.02, 30.62], [-3.98, 5.16, 30.62], [-5.23, 7.45, 29.78], [-3.95, 9.32, 29.8], [-2.63, 6.96, 29.04], [-2.72, 4.23, 29.04], [-4.58, 5.59, 28.24], [-5.86, 9.31, 28.24], [-3.95, 7.92, 27.46], [-6.49, 6.99, 27.47], [-2.67, 5.59, 26.66], [-1.39, 7.45, 26.67], [-5.22, 8.85, 25.89], [-5.23, 6.05, 25.89], [-7.14, 7.45, 25.11], [-3.31, 7.45, 25.1], [-1.4, 6.06, 24.32], [-3.94, 5.13, 24.31], [-5.22, 7.45, 23.51], [-3.95, 9.31, 23.53], [-2.67, 7.01, 22.72], [-2.65, 4.2, 22.76], [-4.61, 5.61, 21.96], [-5.85, 9.29, 22.0], [-3.98, 7.94, 21.07], [-6.48, 6.98, 21.04], [-2.56, 5.57, 20.51], [-1.35, 7.51, 20.43], [-5.82, 8.87, 19.6], [-4.46, 6.04, 19.57], [-2.05, 3.75, 31.3], [1.81, 3.72, 31.3], [-6.46, 9.74, 30.62], [-9.09, 8.88, 30.62], [-0.12, 3.73, 29.78], [1.16, 5.6, 29.8], [-7.73, 10.68, 29.04], [-7.82, 7.95, 29.04], [0.52, 1.87, 28.24], [-0.76, 5.59, 28.24], [1.15, 4.2, 27.46], [-1.39, 3.27, 27.47], [-7.78, 9.31, 26.66], [-6.5, 11.17, 26.67], [-0.12, 5.13, 25.89], [-0.12, 2.33, 25.89], [-2.03, 3.73, 25.11], [1.8, 3.73, 25.1], [-6.5, 9.77, 24.33], [-9.05, 8.84, 24.34], [-0.12, 3.73, 23.54], [1.14, 5.58, 23.55], [-7.79, 10.69, 22.77], [-7.77, 7.89, 22.74], [0.48, 1.87, 22.01], [-0.7, 5.59, 21.98], [1.14, 4.14, 21.11], [-1.36, 3.29, 21.11], [-7.84, 9.31, 20.52], [-6.56, 11.18, 20.54], [-0.05, 5.22, 19.6], [-0.08, 2.18, 19.61]], "relaxed_positions_A": [[-1.28, 9.36, 7.2], [-3.82, 12.97, 7.2], [-1.27, 11.97, 7.1], [-3.84, 10.36, 7.1], [-6.38, 6.5, 8.68], [-3.83, 8.38, 8.68], [-5.1, 11.16, 9.25], [-2.55, 11.16, 9.24], [-3.83, 13.43, 9.63], [-1.28, 8.89, 9.63], [-6.38, 5.18, 11.01], [-3.83, 9.69, 11.01], [5.1, 7.44, 11.4], [-7.65, 7.44, 11.4], [-3.83, 12.09, 11.92], [-1.28, 10.23, 11.92], [-6.36, 5.56, 13.52], [-3.82, 9.3, 13.52], [-1.25, 8.24, 13.56], [-8.96, 6.64, 13.54], [-1.27, 10.18, 15.2], [-3.78, 12.05, 15.07], [-5.09, 7.43, 15.54], [-2.55, 7.48, 15.69], [-3.96, 9.7, 16.03], [-6.23, 5.15, 16.03], [-1.3, 8.9, 17.73], [-3.82, 13.34, 17.33], [-5.03, 11.13, 18.2], [-2.55, 11.16, 17.58], [-3.8, 8.26, 18.25], [-6.47, 6.56, 18.25], [-6.39, 9.36, 7.2], [1.28, 5.53, 7.2], [-6.37, 11.97, 7.1], [1.26, 2.92, 7.1], [3.83, 6.5, 8.68], [-8.93, 8.38, 8.68], [-0.0, 3.72, 9.25], [2.55, 3.72, 9.24], [1.28, 5.99, 9.63], [-6.38, 8.89, 9.63], [-6.38, 12.62, 11.01], [1.28, 2.25, 11.01], [-0.0, 7.44, 11.4], [2.55, 7.44, 11.4], [1.28, 4.65, 11.92], [-6.38, 10.23, 11.92], [-6.38, 13.0, 13.58], [-8.92, 9.3, 13.52], [-6.4, 8.25, 13.5], [1.28, 6.64, 13.56], [-6.35, 10.28, 15.02], [1.29, 4.65, 15.15], [0.0, 0.06, 15.73], [-7.63, 7.39, 15.63], [1.44, 2.27, 16.02], [-6.33, 12.58, 16.2], [-6.27, 8.96, 17.28], [1.35, 5.83, 17.51], [0.0, 3.66, 17.57], [-7.71, 11.02, 18.25], [-8.73, 8.31, 18.2], [4.14, 6.66, 18.44], [-1.28, 1.92, 7.2], [-3.82, 5.53, 7.2], [-1.27, 4.53, 7.1], [-3.84, 2.92, 7.1], [-1.27, 6.5, 8.68], [1.27, 8.38, 8.68], [-0.0, 11.16, 9.25], [-2.55, 3.72, 9.24], [-3.83, 5.99, 9.63], [-1.28, 1.45, 9.63], [-1.28, 5.18, 11.01], [1.28, 9.69, 11.01], [-5.1, 7.44, 11.4], [-2.55, 7.44, 11.4], [-3.83, 4.65, 11.92], [-1.28, 2.79, 11.92], [-1.27, 5.57, 13.51], [1.27, 9.31, 13.58], [3.82, 8.22, 13.55], [-3.78, 6.62, 13.51], [-1.26, 2.75, 15.15], [-3.82, 4.57, 15.04], [-0.0, 7.41, 15.77], [2.55, 7.4, 15.72], [1.32, 9.71, 16.19], [-1.36, 5.13, 15.97], [-1.41, 1.53, 17.52], [-3.97, 5.89, 17.27], [-0.04, 11.13, 18.16], [-2.51, 3.83, 18.19], [1.07, 8.11, 18.39], [-1.47, 6.41, 18.15], [-4.62, 11.23, 31.37], [-0.77, 11.2, 31.37], [1.17, 9.78, 30.7], [-1.46, 8.92, 30.7], [-2.7, 11.21, 29.86], [-6.52, 5.63, 29.88], [-0.1, 10.72, 29.11], [-0.19, 7.98, 29.11], [-2.05, 9.35, 28.32], [-3.33, 13.07, 28.32], [-1.43, 11.67, 27.54], [-3.96, 10.74, 27.54], [-0.14, 9.35, 26.74], [-3.97, 3.77, 26.75], [-2.69, 12.6, 25.97], [-2.7, 9.81, 25.97], [-4.61, 11.21, 25.18], [-0.78, 11.21, 25.18], [1.12, 9.83, 24.38], [-1.41, 8.88, 24.37], [-2.69, 11.2, 23.58], [-6.51, 5.62, 23.6], [-0.17, 10.79, 22.75], [-0.14, 7.96, 22.8], [-2.07, 9.37, 22.02], [-3.28, 13.03, 22.05], [-1.44, 11.72, 20.97], [-4.0, 10.7, 21.11], [-0.11, 9.39, 20.45], [-3.91, 3.76, 20.58], [-3.23, 12.77, 19.59], [-2.46, 9.91, 19.72], [0.48, 7.51, 31.37], [4.34, 7.48, 31.37], [-3.93, 13.5, 30.7], [-6.56, 12.64, 30.7], [2.41, 7.49, 29.86], [-1.42, 1.91, 29.88], [-5.2, 14.44, 29.11], [-5.29, 11.7, 29.11], [3.05, 5.63, 28.32], [1.77, 9.35, 28.32], [3.68, 7.95, 27.54], [1.14, 7.02, 27.54], [-5.25, 13.07, 26.74], [-9.07, 7.49, 26.75], [2.41, 8.88, 25.97], [2.41, 6.09, 25.97], [0.49, 7.49, 25.18], [4.32, 7.49, 25.18], [-3.97, 13.53, 24.39], [-6.51, 12.59, 24.41], [2.4, 7.5, 23.61], [-1.42, 1.91, 23.62], [-5.26, 14.46, 22.83], [-5.24, 11.65, 22.81], [3.01, 5.62, 22.11], [1.78, 9.35, 22.07], [3.68, 7.92, 21.22], [1.16, 7.05, 21.18], [-5.28, 13.0, 20.63], [-9.15, 7.46, 20.59], [2.56, 9.16, 19.77], [2.37, 5.98, 19.79], [-7.17, 7.51, 31.37], [-3.32, 7.48, 31.37], [-1.38, 6.06, 30.7], [-4.01, 5.2, 30.7], [-5.25, 7.49, 29.86], [-3.97, 9.35, 29.88], [-2.65, 7.0, 29.11], [-2.74, 4.26, 29.11], [-4.61, 5.63, 28.32], [-5.89, 9.35, 28.32], [-3.98, 7.95, 27.54], [-6.52, 7.02, 27.54], [-2.69, 5.63, 26.74], [-1.42, 7.49, 26.75], [-5.24, 8.88, 25.97], [-5.25, 6.09, 25.97], [-7.16, 7.49, 25.18], [-3.33, 7.49, 25.18], [-1.43, 6.1, 24.38], [-3.96, 5.16, 24.37], [-5.24, 7.48, 23.59], [-3.97, 9.35, 23.6], [-2.71, 7.06, 22.78], [-2.66, 4.24, 22.81], [-4.65, 5.66, 22.02], [-5.87, 9.31, 22.06], [-3.99, 7.98, 21.12], [-6.53, 7.03, 21.04], [-2.59, 5.65, 20.54], [-1.38, 7.55, 20.44], [-5.79, 8.92, 19.62], [-4.51, 5.99, 19.59], [-2.07, 3.79, 31.37], [1.79, 3.76, 31.37], [-6.48, 9.78, 30.7], [-9.11, 8.92, 30.7], [-0.15, 3.77, 29.86], [1.13, 5.63, 29.88], [-7.75, 10.72, 29.11], [-7.85, 7.98, 29.11], [0.5, 1.91, 28.32], [-0.78, 5.63, 28.32], [1.13, 4.23, 27.54], [-1.41, 3.3, 27.54], [-7.8, 9.35, 26.74], [-6.52, 11.21, 26.75], [-0.14, 5.16, 25.97], [-0.14, 2.37, 25.97], [-2.06, 3.77, 25.18], [1.77, 3.77, 25.18], [-6.53, 9.81, 24.39], [-9.06, 8.87, 24.4], [-0.14, 3.77, 23.6], [1.12, 5.63, 23.61], [-7.82, 10.74, 22.83], [-7.78, 7.92, 22.8], [0.46, 1.91, 22.06], [-0.73, 5.64, 22.02], [1.14, 4.2, 21.12], [-1.39, 3.3, 21.13], [-7.85, 9.33, 20.59], [-6.57, 11.22, 20.6], [-0.08, 5.22, 19.64], [-0.07, 2.19, 19.65]], "largest_force_eV_per_A": 0.063}, "run_times": ["structure search with the learned potential PET-MAD and D3 (224 atoms): 593 s on 16 vCPUs (Intel Xeon).", "r²SCAN+rVV10 relaxation of a slab in our DFT code, 7 runs (96 to 224 atoms): 75 to 1,457 s each on 16 vCPUs (AMD EPYC, Intel Xeon).", "r²SCAN+rVV10 single point of a slab in our DFT code, 3 runs (224 atoms): 501 to 831 s each on 60 vCPUs (Intel Xeon).", "r²SCAN+rVV10 single point of a slab in our DFT code, 4 runs (96 to 128 atoms): 163 to 286 s each on 16 vCPUs (Intel Xeon)."]}